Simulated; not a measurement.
{"formula": "BaSc2Si3O10", "space_group": "P2_1/m", "property": "point defect", "of": {"defect": "Sc on Ba's site"}, "method": {"name": "r²SCAN supercell at one k-point, searched from several starting structures in PBEsol, corrected for its size, and set against HSE06's band edges", "program": "VASP 6.6.1, with our DFT code for the band edges and the permittivity, and pydefect 0.10.1 for the correction"}, "notes": ["Charges from +1 to −3 were calculated, in a supercell of 96 atoms whose images lie 9.6 Å apart. There, at one mean-value k-point, away from Γ, VASP relaxed 22 defect structures with PBEsol, and then, with r²SCAN, the best at each charge that the defect held. A relaxation stops, often at its first step in the second functional, once it is predicted to gain under 4 meV more in the first or 8 meV in the second, and that gain is counted. One that runs out of steps may have up to 50 meV left. The size correction (after Kumagai and Oba) uses a static permittivity of 9.6 to 10.5 by axis.", "Where Sc has a partly filled d or f shell, its levels are less sure, since r²SCAN misplaces such a shell.", "The remaining notes are on the crystal's structure and ground state.", "The gap in r²SCAN is typically 20 to 30% too narrow, by our tests."], "values": {"host_band_gap_eV": 6.84, "stable_charges": [1, 0, -2, -3], "transition_levels": [{"charges": "+1/0", "above_valence_band_eV": 4.6, "below_conduction_band_eV": 2.24}, {"charges": "0/-2", "above_valence_band_eV": 5.81, "below_conduction_band_eV": 1.03}, {"charges": "-2/-3", "above_valence_band_eV": 6.41, "below_conduction_band_eV": 0.43}], "formation_energy_with_fermi_level_at_valence_band_top_eV": {"+1": -1.89, "0": 2.71, "-1": 8.62, "-2": 14.33, "-3": 20.74}, "formation_energy_with_fermi_level_in_mid_gap_eV": 1.53, "growth_for_these_energies": {"favours_the_defect": "most", "chemical_potentials_from_elements_at_0_K_eV": {"Sc": -2.68, "Ba": -2.49}, "in_equilibrium_with": ["elemental Si", "solid BaSc₄Si₅O₁₇ (structure by analogy)", "solid Sc₂O₃ from the Materials Project"]}, "opposite_growth": {"chemical_potentials_from_elements_at_0_K_eV": {"Sc": -7.99, "Ba": -5.72}, "in_equilibrium_with": ["O₂ gas at 1000 K and 1 bar", "solid BaSiO₃ from the Materials Project"], "adds_to_formation_energy_eV": 2.08}, "unpaired_electrons": {"+1": 0, "0": 1, "-2": 1, "-3": 0}, "capture_of_a_carrier": {"charge_before": 0, "captures": "hole", "zero_phonon_line_eV": 4.6, "relaxation_energy_eV": 1.05, "mean_phonon_energy_meV": 69, "huang_rhys_factor": 15.3, "classical_barrier_to_nonradiative_capture_eV": 3.02, "emission_peak_if_radiative_eV": 3.56, "emission_width_at_300_K_eV": 0.68}}, "structure": {"cell": {"a": 5.281, "b": 11.948, "c": 6.602, "beta": 107.19}, "sites": [["Ba", "2e", 0.2396, 0.25, 0.4758], ["Sc", "4f", 0.1518, 0.6018, 0.1777], ["Si", "2e", 0.427, 0.25, 0.0121], ["Si", "4f", 0.3028, 0.5537, 0.7104], ["O", "2e", 0.1238, 0.25, 0.8614], ["O", "2e", 0.6539, 0.25, 0.8928], ["O", "4f", 0.102, 0.5424, 0.8577], ["O", "4f", 0.1482, 0.6116, 0.4865], ["O", "4f", 0.4566, 0.0608, 0.6989], ["O", "4f", 0.4587, 0.1424, 0.1686]], "relaxed_in": "r²SCAN", "starting_structure": "a measured one from the Crystallography Open Database"}, "ground_state": {"method": "r²SCAN", "program": "our DFT code", "energy_above_hull_meV_per_atom": 0, "magnetic_order": "none"}, "notes_on_the_results": {"notes": ["Aligned by the mean electrostatic potential, HSE06's valence-band top lies 0.78 eV below r²SCAN's, and its conduction-band bottom 0.59 eV above r²SCAN's, whose gap is 5.46 eV with the supercell's settings. Unless it is said below, a deep level stays put while those edges move, so its depth changes by that edge's shift.", "The level (0/−2) takes more than one electron at once (negative U), and there the charge −1 lies 0.10 eV higher.", "At a charge of +1, it has 6 O at 2.00 to 2.65 Å, where Ba had 8 O at 2.70 to 2.97 Å (of which 2 O are now 3.60 Å away), and lies 0.8 Å off the site. At a charge of 0, with one unpaired electron and 91% of the atoms' spin on one Sc, it has 6 O at 2.21 to 2.74 Å, where Ba had 8 O at 2.70 to 2.97 Å (of which 2 O are now 3.43 Å away), and lies 0.6 Å off the site. At a charge of −2, with one unpaired electron and 90% of the atoms' spin on three Sc, it has 5 O at 2.03 to 2.48 Å, where Ba had 8 O at 2.70 to 2.97 Å (of which 3 O are now 3.62 to 3.65 Å away), and lies 1.0 Å off the site, and one O atom has moved 1.4 Å away from the defect's site. At a charge of −3, it has 5 O at 2.08 to 2.62 Å, where Ba had 8 O at 2.70 to 2.97 Å (of which 3 O are now 3.61 Å away), and lies 1.0 Å off the site, and one O atom has moved 1.5 Å away from the defect's site.", "At a charge of 0 the defect can capture a hole from the valence-band top, which frees 4.60 eV. The atoms then move, by 1.8 amu^½ Å in mass-weighted distance, and give 1.05 eV to phonons, so the emission peaks at 3.56 eV. Of that relaxation, 0.37 eV is the correction for the cell's size, mostly for the ions' polarisation beyond it. The motion and its forces are only those within the cell. By the forces that set off that motion, the phonons' mean energy is 69 meV, and so the Huang–Rhys factor is 15. That makes the band 0.63 eV wide at half its height in the cold, and 0.68 eV at 300 K. The two states' parabolas cross 3.0 eV up, which is the classical barrier to capture without light. Any error in HSE06's gap passes into these energies. Stiff modes rule the phonons' mean energy, so the Huang–Rhys factor is a lower bound. The hole is taken from its band's edge, though by this method it first traps itself in this crystal, by 0.95 eV, which would lower the zero-phonon line by as much. In our tests in GaN, this method's emission peaks were 0.15 to 0.9 eV too low.", "O₂ is taken as no richer than at 1000 K and 1 bar, and all else is at 0 K. With the Fermi level less than 1.89 eV above the valence-band top its energy is below zero, so it would form until it had pushed the Fermi level back.", "The level (−2/−3) lies inside r²SCAN's own conduction band, and would leave the gap if it moved with that edge to HSE06's. By this method, the last electron at a charge of −2 and −3 is bound hardly more deeply, if at all, than one that traps itself in the perfect crystal, which gains 0.98 eV with its self-interaction avoided. So it may belong or pass to the host, and those charges may not be stable. Only the nearest neighbours are listed, so longer bonds may be left out. HSE06 often makes so wide a gap too narrow, by a few tenths of an eV or, in the widest, by over 2 eV, so levels may lie further from one edge or both than is given, and one just inside the true gap may be missed. The edges' error also passes into the formation energies of charged states, and of those with a shallow or localised carrier."], "on_the_method": {"known_error": "This sort of defect wasn't checked systematically, but donors' levels deeper than 0.1 eV were 0.4 eV from measured ones on average, and anion vacancies' 0.6 eV; formation energies were 0.5 eV off for Schottky and Frenkel pairs, nearly all in halides, and a like calculation of neutral oxygen vacancies was 0.8 eV off."}}, "run_times": {"this_property": ["Our DFT code, r²SCAN single point (32 atoms, 24 k-points): 22 s on 4 vCPUs (AMD EPYC).", "Our DFT code, HSE06 single point with band energies (32 atoms, 12 k-points, bands at 3 k-points): 1.8 min on 16 vCPUs (AMD EPYC).", "Our DFT code, r²SCAN single point with band energies (32 atoms, 48 k-points, bands at 4 k-points): 25 s on 16 vCPUs (AMD EPYC).", "Our DFT code, r²SCAN DFPT Γ-point phonons, permittivity and Born charges with their ground state (32 atoms, 24 k-points, further k-points of its own for the field's response): 81 s on 16 vCPUs (AMD EPYC).", "pydefect, finite-size charge corrections, 25 runs: 2 to 4 s each on 4 vCPUs, summing to 62 s.", "Its runs, timed or not, include those on the perfect crystal, and any on an element, but not those behind its hull of competing phases."]}}